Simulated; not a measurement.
{"formula": "Sc4Ru2PtIn", "space_group": "R-3m", "property": "electric field gradients and quadrupole couplings", "method": {"name": "r²SCAN", "program": "dft", "known_error": "These runs use's own PAW data, which differ from the ground state's."}, "notes": ["The gradients are for atoms at rest. Vzz is the tensor's principal value of largest size. A coupling is the size of eQVzz/h, for the isotope's tabulated quadrupole moment Q (Stone, IAEA, INDC(NDS)-0833, 2021). A site's number counts its element's sites in the structure's order.", "Spin–orbit coupling is left out, which can move the gradients at and beside Pt and In. In our tests it moved some heavy elements' by next to nothing, and Bi's in Bi₂Se₃ by over half.", "We haven't compared a gradient at Pt with measurement, so the known error doesn't cover it."], "caution": "Some of these results are doubtful; see the notes after them.", "values": {"sites": {"Sc1": {"Vzz_1e21_V_per_m2": -0.93, "asymmetry": 0.0, "isotope": "45Sc", "quadrupole_coupling_size_MHz": 4.93, "highest_NQR_line_MHz": 1.06}, "Sc2": {"Vzz_1e21_V_per_m2": 0.95, "asymmetry": 0.0, "isotope": "45Sc", "quadrupole_coupling_size_MHz": 5.07, "highest_NQR_line_MHz": 1.09}, "Ru": {"Vzz_1e21_V_per_m2": -1.55, "asymmetry": 0.0, "isotope": "101Ru", "quadrupole_coupling_size_MHz": 17.2, "highest_NQR_line_MHz": 5.17}, "Pt": {"Vzz_1e21_V_per_m2": 3.18, "asymmetry": 0.0, "Vzz_axis": "along c (towards a neighbouring Sc)"}, "In": {"Vzz_1e21_V_per_m2": -1.45, "asymmetry": 0.0, "isotope": "115In", "quadrupole_coupling_size_MHz": 27.0, "highest_NQR_line_MHz": 4.51}}}, "structure": {"cell": {"a": 4.646, "c": 22.958}, "sites": [["Sc", "6c", 0, 0, 0.1196], ["Sc", "6c", 0, 0, 0.3713], ["Ru", "6c", 0, 0, 0.2494], ["Pt", "3a", 0, 0, 0], ["In", "3b", 0, 0, 0.5]], "relaxed_in": "r²SCAN", "starting_structure": "a calculated one from the Alexandria database"}, "ground_state": {"method": "r²SCAN", "program": "dft", "energy_above_hull_meV_per_atom": 81, "magnetic_order": "none"}, "notes_on_the_results": {"notes": ["By Löwdin's projections in the DFT code, Pt's d orbitals hold 8.95 electrons, and dxy + dx²−y² − (dxz + dyz)/2 − dz² is +0.02, with z along the axis of Vzz. These counts move charge from anions to cations, so they compare only between sites with like neighbours, and to about 0.03 electron. A positive imbalance makes Vzz more positive, but uneven p orbitals, which aren't counted, often outweigh it.", "The gradient at Pt is what is left of large parts that cancel.", "At Sc1, Sc2, Ru and In, a coarser mesh of k-points may change the gradient by up to a quarter, or by 0.04 × 10²¹ V/m² where it is small."]}, "run_times": {"this_property": ["r²SCAN single point with electric field gradients (8 atoms, 2,916 k-points): 2.4 min on 4 vCPUs (Intel Xeon).", "r²SCAN single point with electric field gradients on a coarser k-mesh as a check (8 atoms, 1,372 k-points): 74 s on 4 vCPUs (Intel Xeon).", "r²SCAN single point (8 atoms, 784 k-points): 22 s on 4 vCPUs (AMD EPYC).", "Together these used 16 vCPU-minutes."]}}